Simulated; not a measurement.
{"formula": "BaCu7Zn5", "space_group": "Imm2", "property": "electric field gradients and quadrupole couplings", "method": {"name": "r²SCAN", "program": "dft", "known_error": "In our tests on 74 crystals, 83 quadrupole couplings of various elements lay typically 10% from the measured ones, and within 25% four times in five, though small ones can be far off."}, "notes": ["The gradients are for atoms at rest. Vzz is the tensor's principal value of largest size. A coupling is the size of eQVzz/h, for the isotope's tabulated quadrupole moment Q (Stone, IAEA, INDC(NDS)-0833, 2021). A site's number counts its element's sites in the structure's order."], "caution": "Some of these results are doubtful; see the notes after them.", "values": {"sites": {"Ba": {"Vzz_1e21_V_per_m2": 7.93, "asymmetry": 0.18, "isotope": "137Ba", "quadrupole_coupling_size_MHz": 45.2, "highest_NQR_line_MHz": 22.7}, "Cu1": {"Vzz_1e21_V_per_m2": -1.94, "asymmetry": 0.21, "Vzz_axis": "along b", "isotope": "63Cu", "quadrupole_coupling_size_MHz": 10.3, "highest_NQR_line_MHz": 5.19}, "Cu2": {"Vzz_1e21_V_per_m2": 1.89, "asymmetry": 0.7, "Vzz_axis": "along c (towards a neighbouring Cu)", "isotope": "63Cu", "quadrupole_coupling_size_MHz": 10.0, "highest_NQR_line_MHz": 5.42}, "Cu3": {"Vzz_1e21_V_per_m2": 1.95, "asymmetry": 0.76, "Vzz_axis": "along c", "isotope": "63Cu", "quadrupole_coupling_size_MHz": 10.4, "highest_NQR_line_MHz": 5.66}, "Cu4": {"Vzz_1e21_V_per_m2": 1.73, "asymmetry": 0.38, "Vzz_axis": "along b", "isotope": "63Cu", "quadrupole_coupling_size_MHz": 9.18, "highest_NQR_line_MHz": 4.7}, "Cu5": {"Vzz_1e21_V_per_m2": 1.45, "asymmetry": 0.4, "Vzz_axis": "at 74° to its shortest bond (to Cu)", "isotope": "63Cu", "quadrupole_coupling_size_MHz": 7.71, "highest_NQR_line_MHz": 3.96}, "Zn1": {"Vzz_1e21_V_per_m2": 2.07, "asymmetry": 0.62, "isotope": "67Zn", "quadrupole_coupling_size_MHz": 6.1, "highest_NQR_line_MHz": 1.72}, "Zn2": {"Vzz_1e21_V_per_m2": 3.03, "asymmetry": 0.86, "isotope": "67Zn", "quadrupole_coupling_size_MHz": 8.93, "highest_NQR_line_MHz": 2.42}}}, "structure": {"cell": {"a": 4.85, "b": 9.066, "c": 8.985}, "sites": [["Ba", "2a", 0, 0, 0], ["Cu", "2a", 0, 0, 0.3626], ["Cu", "2a", 0, 0, 0.6435], ["Cu", "2b", 0, 0.5, 0.2412], ["Cu", "4d", 0, 0.2368, 0.5047], ["Cu", "4d", 0, 0.3582, 0.0061], ["Zn", "2b", 0, 0.5, 0.7641], ["Zn", "8e", 0.2512, 0.2469, 0.7545]], "relaxed_in": "r²SCAN", "starting_structure": "a guess, made by putting other elements into a known structure and scaling its cell"}, "ground_state": {"method": "r²SCAN", "program": "dft", "energy_above_hull_meV_per_atom": 114, "magnetic_order": "none"}, "notes_on_the_results": {"notes": ["By Löwdin's projections, Cu1's d orbitals hold 9.81 electrons, and dxy + dx²−y² − (dxz + dyz)/2 − dz² is 0.00, with z along the axis of Vzz; Cu2's d orbitals hold 9.81 electrons, and dxy + dx²−y² − (dxz + dyz)/2 − dz² is 0.00, with z along the axis of Vzz; Cu3's d orbitals hold 9.81 electrons, and dxy + dx²−y² − (dxz + dyz)/2 − dz² is −0.01, with z along the axis of Vzz. These counts move charge from anions to cations, so they compare only between sites with like neighbours, and to about 0.03 electron. A positive imbalance makes Vzz more positive, but uneven p orbitals, which aren't counted, often outweigh it.", "At Ba, Zn1 and Zn2, a coarser mesh of k-points may change the gradient by up to a quarter, or by 0.04 × 10²¹ V/m² where it is small.", "Where the asymmetry is near 1, Vzz's sign and axis say little."]}, "run_times": {"this_property": ["r²SCAN single point with electric field gradients, 2 runs (13 atoms): 37 s (1,029 k-points) and 53 s (500 k-points) on 16 vCPUs.", "r²SCAN single point (13 atoms, 500 k-points): 62 s on 16 vCPUs (Intel Xeon).", "Together these used 41 vCPU-minutes."]}}